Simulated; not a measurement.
{"formula": "Mg3TaRh4", "space_group": "Pmmm", "property": "surface energy and work function", "of": {"face": "(0 1 1)", "terminations": ["MgRh, with MgRh at 1.02 Å and TaRh at 1.96 Å beneath it as cut", "MgRh, with TaRh at 0.94 Å beneath it as cut"]}, "method": {"name": "r²SCAN on a slab", "program": "dft", "known_error": "In our r²SCAN tests, work functions were 0.2 eV too low on average and up to 0.7 (37 faces of 16 crystals), and five elements' mean surface energies within 21% of measurement; compounds' are untested."}, "notes": ["The surface stress is rough: in our test on one face of a metal, it went from 0.8 to 1.9 N/m with the mesh and the thickness.", "The slab's two sides differ, so its energy and stress are their means, and any pair of numbers is in the order of the terminations.", "The slab is bare and stoichiometric. A learned potential (PET-OMat) chose its cut and starting positions, from which r²SCAN relaxed it, with its middle held. A reconstruction may have been missed, and no other thickness was tried.", "The values leave out spin–orbit coupling."], "values": {"mean_surface_energy_J_per_m2": 1.94, "work_function_eV": [3.65, 3.7], "mean_tensile_surface_stress_averaged_over_directions_N_per_m": 0.9, "outer_atoms_move_out_from_slab_middle_A": [{"Mg": -0.1, "Rh": -0.2}, {"Rh": -0.09, "Mg": 0.06}]}, "structure": {"cell": {"a": 3.172, "b": 4.398, "c": 8.669}, "sites": [["Mg", "1a", 0, 0, 0], ["Mg", "2r", 0, 0.5, 0.2425], ["Ta", "1c", 0, 0, 0.5], ["Rh", "1f", 0.5, 0.5, 0], ["Rh", "1h", 0.5, 0.5, 0.5], ["Rh", "2s", 0.5, 0, 0.2646]], "relaxed_in": "r²SCAN", "starting_structure": "a calculated one from the Alexandria database", "slab": {"atoms": 24, "thickness_A": 11.8, "surface_cell": {"a": 3.17, "b": 9.72, "gamma": 90.0}}}, "ground_state": {"method": "r²SCAN", "program": "dft", "energy_above_hull_meV_per_atom": 30, "magnetic_order": "none"}, "notes_on_the_results": {"notes": ["The cut breaks 32.4 Mg–Rh (2.71 to 2.79 Å), 6.5 Mg–Mg (3.04 Å), 6.5 Mg–Ta (3.13 Å), 6.5 Rh–Rh (3.00 Å) and 6.5 Ta–Rh (2.71 Å) bonds per nm², for the two new faces together.", "Another cut of this face gives 1.95 J/m², as the mean of its two sides.", "Another cut of this face gives 1.97 J/m².", "The remaining notes are on the crystal's structure and ground state.", "The crystal lies 30 meV per atom above another structure of this formula, one built by analogy with a form of ThMg₃Rh₄, in space group R-3m."]}, "run_times": {"this_property": ["The learned potential PET-OMat, first guess at the structure, which DFT may not use (8 atoms): 7 s on 4 vCPUs (Intel Xeon).", "The learned potential PET-OMat, screening and relaxations of candidate slabs, 3 runs (at most 112 atoms): from 21 s (1 face) to 87 s (12 faces) on 16 vCPUs (Intel Xeon), summing to 2.3 min.", "r²SCAN relaxation in a fixed cell, 5 runs (cell with vacuum, 4 steps): from 15 s (16 atoms, 108 k-points) to 3.3 min (48 atoms, 24 k-points) on 16 vCPUs, summing to 7.1 min.", "r²SCAN single point, 10 runs: from 7 s (8 atoms, 1,890 k-points) to 70 s (24 atoms, 126 k-points, cell with vacuum) on 16 vCPUs, summing to 6.5 min.", "Together these used 4.3 vCPU-hours.", "These runs were for 5 cuts of its faces together."]}}